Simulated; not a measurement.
{"formula": "MgRh2In", "space_group": "P4/mmm", "property": "orbital make-up of the electronic states", "method": {"name": "r²SCAN, with Löwdin's projections of the states", "program": "our DFT code", "known_error": "In our tests on 61 crystals, our DFT code and VASP agreed within 0.05 eV on a centre and 1 point on a share nine times in ten, but another choice of orbitals often changes a share by 10 to 60% of itself, and typically moves a centre by 0.1 eV, or by 0.3 for an early metal's d and 0.7 for a metal's p."}, "notes": ["Our DFT code projects the states on free atoms' orbitals, made orthogonal by Löwdin's method, and our own script averages over energy, so counts and shares are approximate.", "A shell's centre is the mean energy of the middle 80% of its filled states, over all its element's atoms, and its marks are the means around their 10% and 90% points. Its count includes its share of the bonds, so a formally empty shell has one too.", "Energies are from the Fermi level, and states are counted down to −12 eV, or −17 for In 5s and In 5p. A shell may have gaps between its marks, so its centre is a mean and needn't be a level. Weight in a distant band can pull a mark far out, and the centre too.", "Densities of states are of both spins, and are converged to about 5%, except beside narrow peaks and in dips. Those at the Fermi level are averaged over about 0.1 eV, so beside a steep edge they take in its tail.", "The rest of the states lies in shells that aren't named, such as most elements' outer s, or in no orbital, as between the atoms. Most metals' empty p shells aren't projected on, so their neighbours' counts and shares take in part of that weight.", "These states are calculated without spin–orbit coupling, which would split In 5p."], "values": {"filled_shells": {"Rh 4d": {"electrons_per_atom": 8.6, "centre_eV": -1.97, "lower_mark_eV": -3.7, "upper_mark_eV": -0.8}, "In 5s": {"electrons_per_atom": 1.1, "centre_eV": -6.4, "lower_mark_eV": -8.2, "upper_mark_eV": -3.2}, "In 5p": {"electrons_per_atom": 2.3, "centre_eV": -3.36, "lower_mark_eV": -6.1, "upper_mark_eV": -0.9}}, "states_at_the_fermi_level_per_eV_per_atom": 0.34, "mean_states_per_eV_per_atom_in_ranges_from_the_fermi_level": {"−1.5 to 0 eV": 1.25, "−0.3 to 0 eV": 0.39, "0 to 0.3 eV": 0.3, "0 to 1.5 eV": 0.3}, "shares_at_the_fermi_level_percent": {"Rh 4d": 71, "In 5p": 13, "In 5s": 2, "the rest": 14}, "states_at_the_fermi_level_per_eV_per_atom_of_its_element": {"Rh 4d": 0.48, "In 5s": 0.022, "In 5p": 0.18}}, "structure": {"cell": {"a": 4.437, "c": 3.167}, "sites": [["Mg", "1a", 0, 0, 0], ["Rh", "2e", 0, 0.5, 0.5], ["In", "1c", 0.5, 0.5, 0]], "relaxed_in": "r²SCAN", "starting_structure": "a calculated one from the Open Quantum Materials Database"}, "ground_state": {"method": "r²SCAN", "program": "our DFT code", "energy_above_hull_meV_per_atom": 12, "magnetic_order": "none"}, "notes_on_the_results": {"notes": ["Within 1.5 eV of the Fermi level the density of states, per eV and atom and averaged over about 0.1 eV, is highest (2.16) at −1.20 eV. It stays above half of that from −2.08 to −0.68 eV, which reaches beyond those 1.5 eV. Within 1.5 eV of the Fermi level it is lowest (0.15) at +0.50 eV.", "The remaining notes are on the crystal's structure and ground state.", "The crystal lies 12 meV per atom above another structure of this formula, one from the Materials Project in space group Fm-3m."]}, "run_times": {"this_property": ["Our DFT code, r²SCAN single point with density of states (4 atoms, 704 k-points, 4,725-point k-mesh for the density of states): 21 s on 4 vCPUs (AMD EPYC)."]}}